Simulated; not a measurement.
{"fragment": "Rh(acac)", "formula": "RhC5H7O2", "abbreviations": {"acac": "acetylacetonate, C5H7O2"}, "face": "MnP-type RhSi(011)", "about": "Part of a network of reactions for the thermal atomic layer deposition of RhSi on itself. The slab was cut from the crystal at rev-vdW-DF2's lattice (a = 5.570, b = 3.107, c = 6.393 Å), and is 7.0 Å thick, with its lowest 50% of atoms held and Si outermost. In rev-vdW-DF2 it had the lowest surface energy of 38 endings of 9 low-index faces that aren't polar, each in its smallest cell, at chemical potentials midway between those of the film's equilibria with its two neighbouring solids. In rev-vdW-DF2's tests of this slab with Cl, CO and an adatom, a finer k-mesh than the energies' moved an energy of adsorption by up to 0.02 eV (1.2%), and more held layers by 0.05 eV (3.8%), where the percentages are of those energies' mean size. The film is taken to be this form of the crystal, though it may grow in another, or be amorphous.", "method": "Plane-wave PAW DFT. rev-vdW-DF2 made the structures and vibrations, from starts that learned potentials proposed, and r²SCAN+rVV10, optB88-vdW and RPBE are single points on those structures. optB88-vdW is close kin to rev-vdW-DF2, so their agreement shows little, and RPBE has no dispersion, so it binds large fragments too weakly. A star marks what is adsorbed. Each fragment is alone in its cell on a clean face, where a film that grows is crowded and rough. Energies are electronic, with no zero-point energy unless they say so. The slab is Rh48Si48, with its lowest 48 atoms held, in a cell of 1.58 nm² by 25 Å, with a dipole correction. Its k-mesh is 2×2 shifted for structures and 2×2 shifted for energies, which are extrapolated from a Gaussian smearing of 0.2 eV. Each energy had a search for lower electronic states. rev-vdW-DF2's also tested for a magnet, and the other methods have spin only where it found one. Free molecules and solids were relaxed in rev-vdW-DF2 too, in cells and meshes of their own, and each method has one cutoff for them and the slab. Atoms count as bonded within 1.22 times the sum of their covalent radii plus 0.1 Å, and hollows of different stacking aren't told apart. Wavenumbers are with the slab held still, so by the reduced mass the stretch of a bond to one of its atoms is too low, by up to about half where that atom is much the lighter.", "search": "The learned potential PET-MAD relaxed 112 starts, which were made by docking it at random sites. It then tried 96 changes to the lowest. Another learned potential relaxed 144 more starts. DFT relaxed 6 of the proposed structures. Its state came from none of those searches' starts, but from a second search or a saddle's descent.", "known_errors": ["Against 9 binding energies of H, O and small molecules on Ru, Rh and Ir, derived from measurements, the mean absolute error was 0.33 eV (29% of the mean size) in rev-vdW-DF2, 0.49 (43%) in r²SCAN+rVV10, 0.33 (29%) in optB88-vdW and 0.29 (25%) in RPBE. In rev-vdW-DF2, all of them were too strong. RPBE's error is mostly that of NH₃ and two alkanes, which it binds too weakly or not at all. In rev-vdW-DF2, 7 differences between them of over 0.2 eV (0.61 on average) were 25% off, and 100% had the right sign. So rev-vdW-DF2 missed our pass mark (0.2 eV and 25%, with differences under 50% off and 85% right in sign). Trends between faces are barely tested. No measured case had a halogen, a precursor or a large ligand, or was on Mo or a compound.", "In all 26 whole reactions that were checked against tabulated enthalpies (of metal halides, carbonyls and RuO₄), all four methods put the way from the gaseous precursor to the film too far uphill, by a mean 1.6 to 1.9 eV a molecule (47% to 57% of the mean size). Their spread doesn't show this error, and how it's shared among the steps is unknown.", "A random 75 early fragments were searched again, about three times as hard and from another seed. In rev-vdW-DF2 that found a state over 0.1 eV lower (3% of a mean formation energy) in 6 of them, by at most 0.8 eV. The larger ones among them had had about 50 to 65 starts on PET-MAD, where later ones have 112."], "first_starts_that_became_something_else_on_PET-MAD": {"Rh* + acac*": 3}, "formation_energy_eV": {"reaction": "Rh(solid) + 5 CH4(g) + 2 H2O(g) → Rh(acac)* + 8.5 H2(g)", "rev-vdW-DF2": 3.57, "r²SCAN+rVV10": 4.04, "optB88-vdW": 3.32, "RPBE": 5.59, "range": "2.27 eV, 55% of their mean size (0.72 eV without RPBE)", "signs": "agree"}, "in_rev-vdW-DF2": {"bonded": "Rh to 3 Rh and 2 Si; O to 1 Si (×2)", "bonds_to_the_slab_Å": {"Rh1–Si(s)": [2.37, 2.43], "Rh1–Rh(s)": [2.71, 2.77, 2.78], "O7–Si(s)": [1.74], "O15–Si(s)": [1.7]}, "own_bonds_Å": {"C2–C6": 1.49, "C6–O7": 1.33, "Rh1–C8": 2.23, "C6–C8": 1.41, "Rh1–C10": 2.21, "C8–C10": 1.45, "C10–C11": 1.5, "C10–O15": 1.4}, "bader_charge_e": -1.62, "bader_charges_e": {"Rh1": -0.21, "C2": 0.01, "C6": 0.64, "O7": -1.34, "C8": -0.08, "C10": 0.45, "C11": 0.04, "O15": -1.32}, "work_function_eV": {"clean": 4.84, "with_it": 4.45}, "d_band_centre_of_the_bonded_atoms_when_clean_eV": -2.07, "largest_move_of_a_slab_atom_Å": 0.29, "poses_and_their_eV_above_it_on_the_structures_mesh": [["Rh to 3 Rh and 2 Si; O to 1 Si (×2)", 0.0], ["Rh to 4 Rh and 2 Si; O to 1 Si", 0.56], ["Rh to 4 Rh and 2 Si; O to 1 Si", 0.68], ["Rh to 4 Rh and 2 Si; O to 1 Si", 0.85], ["Rh to 2 Rh and 2 Si; O to 1 Si", 0.85], ["Rh to 2 Rh and 2 Si; O to 1 Si", 0.86]], "structure_Å": "Rh1 0.00 0.00 0.93; C2 -1.74 -2.77 2.77; H3 -1.78 -3.40 1.86; H4 -2.52 -3.16 3.45; H5 -0.75 -2.88 3.23; C6 -2.06 -1.36 2.42; O7 -3.26 -1.17 1.86; C8 -1.20 -0.31 2.79; H9 -0.41 -0.61 3.48; C10 -1.20 1.09 2.43; C11 -0.42 2.05 3.28; H12 -1.04 2.40 4.12; H13 0.50 1.59 3.68; H14 -0.13 2.94 2.69; O15 -2.36 1.68 1.92; Si(s) 0.31 0.13 -1.48; Rh(s) -2.00 -0.22 -0.98; Rh(s) -0.29 2.31 -0.55; Rh(s) 0.02 -2.21 -0.64; Si(s) 2.05 -0.99 0.26; Si(s) -3.81 -1.33 0.23; Si(s) -2.53 1.88 0.24"}, "run_times": ["a search for a fragment's poses with the learned potential PET-MAD (111 atoms): 1,244 s on 16 vCPUs (AMD EPYC).", "relaxations with a learned potential, and not DFT (111 atoms): 34 s on one shared H100.", "rev-vdW-DF2 relaxation of a slab, 7 runs (96 to 111 atoms): 34 to 671 s each on 16 vCPUs (AMD EPYC, Intel Xeon).", "rev-vdW-DF2 single point on a slab, with a search for lower electronic states, 3 runs (96 to 111 atoms): 30 to 360 s each on 16 vCPUs (AMD EPYC).", "r²SCAN+rVV10 single point on a slab, with a search for lower electronic states, 2 runs (96 to 111 atoms): 138 to 245 s each on 16 vCPUs (AMD EPYC).", "optB88-vdW single point on a slab, with a search for lower electronic states, 2 runs (96 to 111 atoms): 26 to 90 s each on 16 vCPUs (AMD EPYC, Intel Xeon).", "RPBE single point on a slab, with a search for lower electronic states, 2 runs (96 to 111 atoms): 19 to 112 s each on 16 vCPUs (AMD EPYC, Intel Xeon).", "rev-vdW-DF2 force constants of an adsorbate by finite differences in the DFT code, 3 runs (111 atoms): 649 to 845 s each on 16 vCPUs (AMD EPYC)."]}